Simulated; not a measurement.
{"film": "amorphous In–Ga–Zn oxide (In:Ga:Zn = 5:1:3)", "defect": "an oxygen vacancy", "method": "Plane-wave PAW DFT in VASP 6.6.1, with the potentials In_d, Ga_d_GW, Zn, O and H, at 450 eV, in a periodic amorphous cell of about 72 metal atoms, made self-consistent at the one k-point (¼, ¼, ¼). Each run begins with a rough one in PBEsol, which in a charged cell gives a BRMIX warning, as it starts from neutral atoms. Every run is a single point at a structure that r²SCAN relaxed in our DFT code, in a cell that a learned potential had quenched. A defect's structure is a minimum from a search about one site. It needn't be the lowest there, nor its charge the stable one. The cell has one defect for about 100 O, and a uniform background cancels any charge. Its O are matched to the perfect film's by the least movement, which also names any vacant site, and a distance from the defect is from the nearest of that site and its H. r²SCAN and LAK are meta-GGAs, and HSE06 is a screened hybrid. A shift is a core electron's binding energy, as XPS sees it, less its element's mean in the perfect cell. An initial-state shift has no hole, and is that of the depth of r²SCAN's 1s level, for the metals too. A shift with the hole comes from the cost in total energy of taking an electron from one atom's O 1s, In 3d, Ga 2p or Zn 2p shell and out of the cell, while the valence electrons relax, without spin, and the atoms and the other core electrons are held. That cost less the 1s level's depth is set against its mean over eight O, or two atoms of that metal, drawn at random from the perfect cell, and the difference is added to the initial-state shift. A defect's cell is aligned with the perfect one on the levels of the half of the atoms that lie furthest from the defect. The atoms described are any hydroxyl's O, the nearest metal to any H on metal and, where electrons are trapped, the nearby metal or pair of metals whose spheres gain most s electrons in r²SCAN. Beside an H, those must also match the metals that hold the electrons in our DFT code. If that leaves no O or no metal, the most changed one is added, which is that within 4 Å whose 1s level the defect moves most, up or down. In, Ga and Zn count as bonded to O within 2.65, 2.35 and 2.5 Å, and to H within 2.45, 2.2 and 2.25, and H to O within 1.3.", "film's_making": "The film is modelled by 6 cubic, periodic and stoichiometric cells of 168 atoms, with no surface and no hydrogen of their own. A learned potential cooled each from a melt, at 10 K/ps from 1,900 to 700 K, at no pressure. 2 more of this film's cells were dropped for beginning to crystallise. r²SCAN relaxed the cells to zero pressure, though a cube keeps a shear stress of about 1 GPa, and aged them: it put a vacancy (neutral, and +2) or a proton at each O, or a hydride beside each metal atom, relaxed, undid that and relaxed again, and kept any form that was over 0.04 eV lower with no O–O or metal–metal bond. A wider search can still find lower ones. A sputtered or ALD film isn't made so, and its structure may differ.", "known_errors": "An initial-state shift can have the wrong sign beside a defect: in our first 450 or so defects, r²SCAN's hole added 0.4 to 1.0 eV at a hydroxyl, and took 0.3 to 1.0 eV from a metal with trapped electrons, 0.2 ± 0.1 from a hydride's metal and 0.1 ± 0.2 from an O beside a vacancy. Beside a charged defect that was alone, with no free carriers, the shifts would be roughly 0.2 eV higher for each positive charge and lower for each negative one, which can be 100% of them, and that isn't added. The few drawn atoms leave the zero of the shifts with a hole unsure by about 0.04 eV, or 8% of a shift of 0.5 eV. In five defects' cells, a cutoff of 600 eV or four k-points moved r²SCAN's shifts by at most 0.01 eV, or 2% of their mean size. Between gases, such shifts were within about 5% of those of PySCF with all electrons, though each metal had only two or three gases. No larger cell was tried, and no second code has repeated a film.", "lab_check": "Against hydroxyls' measured O 1s shifts in eight crystalline hydroxides and oxyhydroxides, r²SCAN's were 14% (0.16 eV) off on average, mostly too small, which passes our bar of 25%. LAK's and HSE06's were 12% off. In amorphous InGaZnO₄, ZnGa₂O₄ and ZnAl₂O₄, seven separations of O 1s from a metal's line, less the same in that metal's own oxide, were 92% (0.23 eV) off in r²SCAN, which misses that bar, though the sources themselves scatter by 0.1 to 0.3 eV. The shifts of metal–metal bonds in GaSe and InSe had the right sign and were 33% too small, but are too few for a test. No shift at a vacancy or a hydride was checked.", "series": "XPS shifts: oxygen vacancies in amorphous In–Ga–Zn oxide (In:Ga:Zn = 5:1:3)", "cell": {"name": "cell 4, site 84", "atoms_with_no_defect": "In40 Ga8 Zn24 O96", "side_Å": 13.02, "film's_density_g/cm³": 6.31}, "charge": "0", "metals_about_the_vacant_site_in_the_perfect_film": "In2Zn2", "atoms_within_4_Å_of_the_defect_or_described_below,_by_their_numbers_in_this_cell,_xyz_in_Å": "the vacant site: 0.00 0.00 0.00; Zn 65: 0.05 0.67 1.53; Zn 68: -1.78 -0.40 0.19; In 4: 0.22 1.99 -1.36; O 144: 0.69 2.45 0.75; In 1: 2.56 -0.49 -0.62; Zn 54: 0.51 -1.99 1.80; O 78: -0.86 0.75 -2.65; O 132: 2.14 1.29 -1.60; O 95: 1.99 -2.26 0.36; O 97: 1.27 -0.38 2.75; O 148: 1.48 -1.53 -2.28; O 134: -1.44 -1.93 2.08; Ga 43: -0.10 -0.94 -3.05; O 149: -1.28 0.92 2.96; O 129: -3.34 0.85 0.35; O 133: -1.56 3.05 -0.86; O 127: 3.44 0.79 0.87; O 98: -1.46 -2.07 -2.65; O 119: -3.18 -1.88 -0.05; Zn 58: 1.50 -3.26 -1.38", "about_this_form": ["In r²SCAN this form's highest filled level lies 0.3 to 0.7 eV under the conduction edge. "], "atoms": [{"line": "O 1s of atom 134", "is": "the most changed O within 4 Å", "neighbours_(and_how_many_O_each_metal_has)": "Ga at 1.85 Å (4 O), Zn at 1.97 Å (4 O), In at 2.11 Å (5 O), Zn at 2.46 Å (3 O)", "from_the_defect_Å": 3.19, "in_the_perfect_film": "Ga at 1.87 Å (4 O), Zn at 1.98 Å (4 O), In at 2.14 Å (5 O), Zn at 2.31 Å (4 O)", "moved_from_there_Å": 0.17, "initial-state_shift_in_r²SCAN_eV": 0.41, "of_which_the_change_from_the_perfect_film_eV": -0.24, "shift_with_the_hole_eV": {"r²SCAN": 0.34, "LAK": 0.31, "HSE06": 0.34}}, {"line": "Zn 2p of atom 68", "is": "a metal with a share of the trapped electrons", "neighbours": "O at 2.00, 2.05 and 2.46 Å; nearest metal Zn at 2.51 Å", "from_the_defect_Å": 1.84, "in_the_perfect_film": "O at 1.91, 1.98, 2.00 and 2.31 Å; nearest metal Ga at 2.92 Å", "moved_from_there_Å": 0.14, "s_electrons_gained_in_r²SCAN": 0.09, "initial-state_shift_in_r²SCAN_eV": 1.03, "of_which_the_change_from_the_perfect_film_eV": 0.38, "shift_with_the_hole_eV": {"r²SCAN": 0.22, "LAK": 0.21, "HSE06": 0.14}}, {"line": "Zn 2p of atom 65", "is": "a metal with a share of the trapped electrons", "neighbours": "O at 1.97, 2.02 and 2.04 Å; nearest metal Zn at 2.51 Å", "from_the_defect_Å": 1.67, "in_the_perfect_film": "O at 1.94, 1.98, 1.98 and 1.98 Å; nearest metal Zn at 2.88 Å", "moved_from_there_Å": 0.37, "s_electrons_gained_in_r²SCAN": 0.06, "initial-state_shift_in_r²SCAN_eV": 0.86, "of_which_the_change_from_the_perfect_film_eV": 0.65, "shift_with_the_hole_eV": {"r²SCAN": 0.08, "LAK": 0.03, "HSE06": -0.01}}], "other_atoms_within_4_Å": {"columns": "the atom (and its neighbours), its distance from the defect in Å, its initial-state shift in r²SCAN, and the change in that from the perfect film, in eV", "rows": ["In 4 (5 O, was 6 O) 2.42 0.09 0.29", "O 144 (In3Zn) 2.65 0.62 0.15", "In 1 (5 O, was 6 O) 2.68 0.24 0.19", "Zn 54 (4 O) 2.74 0.34 0.11", "O 78 (InGaZn2) 2.89 0.36 0.11", "O 132 (In3) 2.97 -0.18 0.24", "O 95 (In2Zn2) 3.04 0.48 0.12", "O 97 (Zn4) 3.06 0.49 -0.07", "O 148 (In2GaZn) 3.12 0.08 0.06", "Ga 43 (4 O) 3.20 -0.16 -0.01", "O 149 (In2Zn2) 3.35 0.19 -0.14", "O 129 (In2Zn2) 3.46 0.01 -0.10", "O 133 (In4) 3.53 -0.01 0.02", "O 127 (In3Zn) 3.63 0.45 0.03", "O 98 (GaZn2) 3.67 -0.65 -0.03", "O 119 (InGaZn2) 3.70 0.44 -0.06", "Zn 58 (4 O) 3.84 0.07 0.08"]}, "initial-state_shifts_in_r²SCAN_of_the_cell's_95_O": {"mean_change_from_the_perfect_film_of_the_13_within_4_Å_eV": 0.01, "greatest_eV": {"here": 0.89, "at_the_same_sites_in_the_perfect_film": 0.92}, "number_over_+0.8_eV": {"here": 1, "at_the_same_sites_in_the_perfect_film": 1}}, "mean_seconds_for_one_hole_on_16_vCPUs,_with_the_last_two_starting_from_r²SCAN's_orbitals": {"the start in PBEsol": 222, "r²SCAN": 373, "LAK": 529, "HSE06": 2197}, "run_times": ["r²SCAN ground state, with core levels and field gradients, in VASP, 2 runs (167 to 168 atoms): 575 to 646 s each on 16 vCPUs (AMD EPYC, Intel Xeon).", "single points with a core hole in r²SCAN, then LAK, then HSE06, in VASP, 3 runs (167 atoms): 2,974 to 3,859 s each on 16 vCPUs (AMD EPYC, Intel Xeon).", "LAK ground state, with core levels and field gradients, in VASP (167 atoms): 1,035 s on 16 vCPUs (Intel Xeon).", "HSE06 ground state, with core levels and field gradients, in VASP (167 atoms): 2,481 s on 16 vCPUs (Intel Xeon)."]}